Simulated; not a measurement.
{"material": "amorphous SiO₂/largely crystalline HfO₂ with an oxide layer of 50% Mg and 50% Ti", "family": "dipole layers between amorphous silica and largely crystalline hafnia", "design": {"dopant": "Mg", "codopant": "Ti", "share": 50}, "added_cations_1e14_per_cm2": {"Mg": 3.63, "Ti": 3.63}, "method": "Learned potentials made this structure. NEP89 quenched the two films, and PET-MAD relaxed them, and then, with every mass set to 25 u, melted the middle of the stack at 5000 K, held it at 3200 K for 4.5 ps, cooled it to 1400 K in 9 ps and then to 100 K, and relaxed it. r²SCAN at 500 eV (PAW, Γ point, dipole correction) then relaxed it for up to 12 steps, towards 0.12 eV/Å. Atoms tagged 0 stayed where the potentials put them, and those tagged 2 moved as one body. The undoped stacks' and crystalline oxides' values were calculated beforehand in the DFT code, with the same PAW files. A threshold shift is the vacuum step of a blank, which is the same stack with a layer of HfO₂, less this stack's.", "check_against_measurements": "This method missed its check: for six elements, differences between mean shifts were 0.32 V off, where 0.25 was allowed and predicting no change gives 0.44. That supports a large change's direction, and not its size. The other quantities are unchecked. Measured with Ti alone, in other stacks: about +0.25 V for 1 nm of its oxide (Maeng et al., Applied Physics Letters 96, 082905, 2010).", "limits": "There is no silicon channel, gate metal or fixed charge, and the layer was put at the interface by hand. The potentials have no explicit long-range electrostatics. PET-MAD's energies favour large dipoles more than r²SCAN's do, so it probably exaggerates differences between layers. The slab's free faces can set its gap. The melt's height is fixed by an assumed volume for each oxide, which the added thickness mostly repeats.", "note": "This is one small glass. Its step scatters from glass to glass by 0.6 to 1.2 V, depending on the layer, so only the mean of many is a prediction. A state's shares are as the DFT code divides it among the atoms, and another division would give other shares.", "zero_of_the_shifts": "The blank only adds HfO₂ to HfO₂, which should shift nothing, yet its vacuum step lies 0.26 ± 0.05 V from that of the stack with no layer, for an unknown cause. So the zero of these shifts is unsure by about that much, and those from the blank were mostly more negative than the measured ones. This layer's mean shift is negative from the blank and positive from the stack with no layer, so the calculation doesn't show which way it moves a threshold.", "threshold_shift_of_all_cells_V": {"mean": -0.203, "standard_error": 0.084, "cells": 128, "mean_from_the_stack_with_no_layer": 0.062}, "r2SCAN": {"vacuum_step_hafnia_less_silica_eV": -0.736, "slab_gap_eV": 3.146, "highest_filled_state_shares": {"Si": 0.0, "O": 0.95, "Hf": 0.05, "Mg": 0.0, "Ti": 0.0}, "lowest_empty_state_shares": {"Si": 0.02, "O": 0.21, "Hf": 0.0, "Mg": 0.0, "Ti": 0.77}, "threshold_shift_V": -0.505, "largest_force_left_eV_per_angstrom": 0.114, "dopants": {"Mg": {"effective_coordination_number": 4.71, "oxygen_bond_angstrom": 2.065, "share_of_its_oxygens_on_Si": 0.53, "share_of_its_oxygens_on_Hf": 0.65}, "Ti": {"effective_coordination_number": 4.05, "oxygen_bond_angstrom": 1.856, "share_of_its_oxygens_on_Si": 0.69, "share_of_its_oxygens_on_Hf": 0.31}}, "Si_O_Si_bridges": 40, "oxygens_on_one_Si": 16, "O_O_bonds": 0}, "structure_from_the_learned_potentials": {"cell_angstrom": [10.5, 10.5, 29.0], "elements": "Si Si O O O O Si Si O Si Si Si O O Si O O O O O Si Si Si O Si Si O O Si Si O Si O O O O O Si Si O O O O O O O O O O O Si O Si O O O Si O O O Si O O O O O O O O Si Si O O O O O Hf Hf Hf O O O Hf O O O O O Hf O Hf O Hf O O O O Hf O O Hf O Hf Hf Hf O O Hf Hf O Hf O O O O O Hf O O O O O Hf Hf Hf O Hf O Hf O O O O O O Hf O O O O O Hf O Hf O O O O O O Mg O Mg Ti Mg O Ti Ti Mg O O O Ti O", "tags": "11101110100010000010101010011111000100001110011001001010010111100110010111211111121212222121212112221222111211222212111221212112221111222222112111111111111111111111", "positions_angstrom": [[1.679, 10.233, 14.895], [7.949, 1.211, 9.394], [2.399, 5.824, 9.796], [2.651, 1.291, 7.447], [2.077, 9.733, 13.39], [7.471, 9.402, 12.778], [2.999, 8.381, 13.04], [8.625, 1.405, 6.338], [9.786, 9.055, 11.771], [2.862, 2.906, 7.378], [1.826, 6.92, 8.73], [10.411, 3.842, 6.288], [2.12, 4.479, 13.783], [6.499, 3.457, 7.611], [7.624, 4.631, 7.655], [4.256, 3.054, 6.456], [7.015, 5.874, 6.831], [8.949, 10.359, 5.915], [4.228, 8.242, 14.03], [7.37, 8.236, 5.789], [7.197, 0.312, 13.556], [3.783, 0.12, 7.485], [3.588, 4.692, 9.929], [3.461, 9.398, 6.454], [8.319, 8.313, 11.885], [7.291, 8.768, 8.996], [8.755, 1.414, 7.981], [7.608, 4.858, 14.163], [9.358, 2.596, 13.109], [6.716, 4.153, 10.131], [7.678, 0.221, 15.092], [1.747, 5.97, 14.501], [2.096, 7.242, 5.584], [6.136, 8.044, 8.105], [7.091, 1.838, 5.852], [3.423, 4.331, 11.483], [9.135, 4.276, 7.201], [0.604, 6.722, 6.072], [6.324, 7.329, 6.642], [3.176, 3.6, 8.836], [4.858, 4.691, 13.78], [5.612, 0.628, 13.595], [7.088, 2.508, 9.991], [7.843, 4.937, 9.219], [9.776, 2.42, 5.706], [7.591, 8.11, 10.439], [1.582, 8.347, 9.437], [1.421, 3.504, 6.871], [3.222, 7.095, 7.907], [6.882, 4.703, 11.636], [3.409, 7.758, 6.429], [8.639, 8.682, 8.036], [8.05, 5.18, 12.645], [4.869, 7.239, 5.92], [3.306, 8.682, 11.416], [10.0, 7.893, 5.807], [8.78, 8.806, 6.388], [1.632, 0.099, 10.559], [7.026, 10.352, 9.243], [2.415, 1.2, 15.117], [3.58, 4.102, 13.044], [9.226, 4.042, 12.358], [0.169, 1.75, 12.521], [5.224, 0.85, 7.26], [3.758, 9.966, 8.946], [3.451, 2.477, 13.203], [5.223, 4.726, 9.729], [0.204, 5.249, 5.451], [0.657, 6.54, 7.689], [2.661, 9.404, 10.087], [5.748, 2.313, 6.739], [9.202, 0.882, 10.397], [0.213, 5.865, 15.054], [5.937, 4.111, 17.994], [7.873, 2.442, 23.544], [8.578, 6.121, 16.441], [7.067, 5.964, 17.849], [4.542, 4.266, 19.423], [4.733, 7.683, 19.388], [2.106, 9.204, 16.007], [3.669, 9.452, 19.625], [2.623, 5.947, 23.537], [10.17, 7.778, 19.455], [10.314, 2.445, 23.486], [8.898, 2.386, 19.672], [7.875, 5.941, 23.539], [2.616, 9.446, 23.541], [10.268, 7.698, 21.53], [9.019, 7.694, 23.116], [2.695, 6.172, 15.762], [6.432, 9.442, 22.016], [8.953, 9.017, 16.71], [9.02, 0.691, 23.118], [0.51, 5.885, 19.808], [7.545, 4.189, 21.727], [8.485, 4.463, 18.356], [8.962, 9.623, 19.546], [3.766, 0.693, 23.116], [5.018, 0.692, 21.532], [7.548, 0.69, 21.73], [2.269, 2.321, 18.151], [5.019, 7.691, 21.529], [3.766, 7.695, 23.113], [3.769, 4.194, 23.118], [10.106, 0.749, 19.362], [6.195, 9.388, 19.91], [0.984, 2.463, 19.797], [1.183, 5.947, 22.01], [7.437, 9.304, 18.288], [0.331, 3.731, 17.447], [6.433, 5.941, 22.015], [7.546, 7.694, 21.728], [5.018, 4.193, 21.533], [10.27, 0.693, 21.53], [0.816, 7.665, 17.804], [10.315, 5.946, 23.483], [9.379, 4.34, 16.097], [6.156, 2.398, 19.9], [3.633, 2.373, 19.656], [2.296, 7.698, 21.722], [2.298, 0.697, 21.725], [0.978, 9.448, 19.827], [6.432, 2.439, 22.016], [7.356, 2.543, 18.248], [1.18, 9.447, 22.011], [7.592, 3.352, 16.206], [4.841, 0.668, 19.394], [10.31, 9.447, 23.486], [1.183, 2.446, 22.013], [2.621, 2.446, 23.542], [3.035, 4.127, 17.912], [8.862, 1.102, 17.56], [5.016, 2.7, 15.485], [6.122, 5.986, 19.791], [5.057, 9.442, 23.484], [9.02, 4.191, 23.114], [5.063, 2.442, 23.49], [5.065, 5.946, 23.489], [7.868, 9.443, 23.549], [2.297, 4.196, 21.727], [3.548, 6.035, 19.547], [10.144, 4.066, 19.387], [10.269, 4.192, 21.528], [2.268, 9.414, 18.064], [0.086, 0.03, 14.855], [0.924, 0.632, 17.823], [8.064, 1.61, 12.982], [6.376, 0.627, 18.002], [8.429, 6.777, 12.48], [3.481, 0.689, 17.779], [2.397, 6.092, 17.787], [3.552, 7.822, 17.676], [4.266, 7.368, 15.796], [0.028, 0.198, 11.38], [1.416, 2.539, 13.961], [5.768, 5.863, 16.093], [6.095, 4.364, 15.204], [4.29, 1.492, 14.521], [10.042, 7.389, 16.264], [6.111, 7.857, 17.765], [1.992, 7.071, 13.299], [8.384, 7.309, 18.791], [9.196, 0.147, 16.037], [9.97, 2.933, 14.602]]}, "structure_after_r2SCAN": {"cell_angstrom": [10.5, 10.5, 29.0], "elements": "Si Si O O O O Si Si O Si Si Si O O Si O O O O O Si Si Si O Si Si O O Si Si O Si O O O O O Si Si O O O O O O O O O O O Si O Si O O O Si O O O Si O O O O O O O O Si Si O O O O O Hf Hf Hf O O O Hf O O O O O Hf O Hf O Hf O O O O Hf O O Hf O Hf Hf Hf O O Hf Hf O Hf O O O O O Hf O O O O O Hf Hf Hf O Hf O Hf O O O O O O Hf O O O O O Hf O Hf O O O O O O Mg O Mg Ti Mg O Ti Ti Mg O O O Ti O", "tags": "11101110100010000010101010011111000100001110011001001010010111100110010111211111121212222121212112221222111211222212111221212112221111222222112111111111111111111111", "positions_angstrom": [[1.32, 10.165, 14.675], [7.968, 1.195, 9.406], [2.41, 5.828, 9.792], [2.651, 1.291, 7.447], [1.62, 9.6, 13.159], [7.559, 9.374, 12.776], [2.829, 8.452, 12.969], [8.625, 1.405, 6.338], [9.81, 8.945, 11.651], [2.862, 2.906, 7.378], [1.826, 6.92, 8.73], [10.411, 3.842, 6.288], [2.138, 4.413, 13.724], [6.499, 3.457, 7.611], [7.624, 4.631, 7.655], [4.256, 3.054, 6.456], [7.015, 5.874, 6.831], [8.949, 10.359, 5.915], [3.904, 8.666, 14.131], [7.37, 8.236, 5.789], [7.26, 0.312, 13.508], [3.783, 0.12, 7.485], [3.602, 4.696, 9.913], [3.461, 9.398, 6.454], [8.335, 8.27, 11.847], [7.291, 8.768, 8.996], [8.755, 1.414, 7.981], [7.64, 4.765, 14.141], [9.41, 2.592, 12.953], [6.71, 4.144, 10.119], [7.644, 0.246, 15.067], [1.776, 5.935, 14.364], [2.096, 7.242, 5.584], [6.136, 8.044, 8.105], [7.091, 1.838, 5.852], [3.459, 4.286, 11.448], [9.135, 4.276, 7.201], [0.604, 6.722, 6.072], [6.324, 7.329, 6.642], [3.176, 3.6, 8.836], [4.861, 4.557, 13.746], [5.673, 0.615, 13.392], [7.106, 2.503, 9.979], [7.843, 4.937, 9.219], [9.776, 2.42, 5.706], [7.556, 8.08, 10.426], [1.582, 8.349, 9.42], [1.421, 3.504, 6.871], [3.222, 7.095, 7.907], [6.818, 4.689, 11.63], [3.409, 7.758, 6.429], [8.639, 8.682, 8.036], [8.022, 5.139, 12.606], [4.869, 7.239, 5.92], [3.293, 8.754, 11.402], [10.0, 7.893, 5.807], [8.78, 8.806, 6.388], [1.611, 0.124, 10.477], [7.026, 10.352, 9.243], [2.342, 0.934, 14.897], [3.585, 3.985, 12.996], [9.192, 4.037, 12.213], [0.221, 1.785, 12.348], [5.224, 0.85, 7.26], [3.758, 9.966, 8.946], [3.417, 2.364, 13.116], [5.231, 4.737, 9.683], [0.204, 5.249, 5.451], [0.657, 6.54, 7.689], [2.644, 9.427, 10.056], [5.748, 2.313, 6.739], [9.207, 0.813, 10.39], [0.228, 5.887, 14.901], [5.524, 4.103, 17.604], [7.419, 2.459, 23.358], [8.576, 6.124, 16.454], [6.839, 6.038, 17.696], [4.195, 4.276, 19.154], [4.38, 7.738, 19.166], [1.306, 9.044, 15.808], [3.224, 9.456, 19.466], [2.169, 5.963, 23.352], [9.764, 7.791, 19.278], [9.86, 2.462, 23.301], [8.473, 2.372, 19.506], [7.421, 5.957, 23.353], [2.162, 9.462, 23.355], [9.814, 7.714, 21.344], [8.565, 7.71, 22.931], [2.734, 6.194, 15.604], [5.978, 9.458, 21.83], [8.871, 8.996, 16.643], [8.566, 0.708, 22.933], [0.044, 5.9, 19.687], [7.091, 4.205, 21.541], [7.908, 4.538, 18.573], [8.521, 9.621, 19.494], [3.312, 0.71, 22.931], [4.564, 0.709, 21.346], [7.094, 0.706, 21.545], [1.778, 2.389, 17.987], [4.565, 7.708, 21.344], [3.312, 7.711, 22.928], [3.315, 4.211, 22.932], [9.641, 0.741, 19.215], [5.776, 9.409, 19.7], [0.535, 2.443, 19.626], [0.729, 5.963, 21.825], [7.071, 9.439, 18.118], [-0.109, 3.706, 17.325], [5.979, 5.957, 21.83], [7.092, 7.71, 21.543], [4.564, 4.209, 21.348], [9.816, 0.71, 21.345], [0.582, 7.564, 17.76], [9.861, 5.962, 23.298], [9.25, 4.41, 15.768], [5.69, 2.507, 19.699], [3.189, 2.436, 19.451], [1.842, 7.714, 21.536], [1.844, 0.713, 21.539], [0.545, 9.496, 19.604], [5.978, 2.456, 21.831], [6.959, 2.555, 18.107], [0.726, 9.463, 21.826], [7.52, 3.381, 16.179], [4.335, 0.702, 19.218], [9.856, 9.463, 23.3], [0.729, 2.462, 21.828], [2.167, 2.462, 23.356], [2.63, 4.125, 17.665], [8.251, 0.864, 17.571], [4.959, 2.483, 15.348], [5.712, 6.006, 19.54], [4.603, 9.458, 23.298], [8.566, 4.207, 22.928], [4.609, 2.458, 23.304], [4.611, 5.962, 23.304], [7.414, 9.459, 23.363], [1.843, 4.212, 21.541], [3.202, 6.064, 19.259], [9.675, 4.106, 19.25], [9.815, 4.208, 21.342], [1.829, 9.399, 17.889], [-0.171, 0.284, 14.606], [0.32, 0.646, 17.49], [8.126, 1.592, 12.906], [5.822, 0.685, 17.839], [8.401, 6.736, 12.461], [2.91, 0.7, 17.646], [2.146, 6.144, 17.546], [3.22, 7.973, 17.45], [4.256, 7.492, 15.756], [0.05, 0.122, 11.376], [1.434, 2.436, 13.848], [5.755, 5.921, 15.852], [5.982, 4.269, 15.239], [4.269, 1.267, 14.364], [10.053, 7.468, 16.063], [5.759, 7.945, 17.478], [2.086, 6.988, 13.137], [7.946, 7.427, 18.66], [9.174, 0.139, 16.089], [10.03, 3.006, 14.416]]}, "run_times": ["melt and quench of 2 cells with the learned potential PET-MAD, 64 runs (164 atoms): 3,174 to 5,339 s each on 4 vCPUs (AMD EPYC, Intel Xeon).", "r²SCAN relaxation, 128 runs (164 atoms): 105 to 850 s each on 16 vCPUs (AMD EPYC, Intel Xeon).", "HSE06 single point, 4 runs (164 atoms): 424 to 1,184 s each on 16 vCPUs (AMD EPYC, Intel Xeon)."]}